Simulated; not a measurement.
{"title": "H₂O forming from OH and a neighbouring OH, on bare RuO₂(110) (after 2 HF)", "sort": "an anion's removal by a neighbour's proton", "process": "chemical etching, by neutral molecules or atoms in a vacuum, with no ions, light or solvent", "equation": "*OH + *OH → *O + H₂O(g)", "notation": "A star marks an atom that is bound to the rest of the solid, a dot a dangling bond, and (g) one molecule or atom in the gas.", "surface": "bare RuO₂(110). The surface had already been through *Ru + *O + HF(g) → *Ru–F + *O–H. Then came *Ru + *O + HF(g) → *Ru–F + *O–H. Each earlier step gave the lowest such product that a search found, whatever its barrier. Their halogens were then tried in other places nearby, which gave no form over 0.1 eV lower.", "series": [{"series": "An anion takes a neighbour's proton and leaves (the earlier steps: 2 × HF)", "what_changes": "the surface and its site", "here": "bare RuO₂(110); OH"}], "method": {"slab": "The slab was cut from the bulk crystal, with 3 trilayers. The lowest is held at the bulk's places. For this record DFT relaxed all but the 36 held atoms of the slab's 112 (Ru₃₆H₂O₇₂F₂), in a periodic cell of 11.25 by 11.25 Å at 112° (1.18 nm²) that is 22.5 Å high.", "dft": "Plane-wave PAW DFT, with a cutoff of 570 eV (around which the plane waves fade out), a 3×3 mesh of k-points centred on Γ, Gaussian smearing of 0.2 eV and a dipole correction. Each gas is one molecule in a box, at the same cutoff. Structures were converged on r²SCAN+rVV10's own forces, to 0.03 eV/Å unless a doubt says otherwise, by our optimiser, in which a learned potential only chooses the next point. Each energy is then a single point with a search for lower electronic states, magnetic ones included. That search keeps the metal's magnetic order.", "search": "Paths were searched with the potential PET-MAD (PET-MAD-S 1.6, learned from r²SCAN without spin), with D3(BJ) added. From 2 choices of reacting atoms it relaxed 96 poses with the bonds half made, tried to climb from 2 of them to saddles, and drove the bonds from 10 other starts, and found 12 paths, repeats included. 2 of the lowest paths were then tried in DFT. The record gives the lowest, preferring those without side reactions. Each saddle has a negative curvature in DFT, and was followed down on both sides. A lower path, or another reaction altogether, may exist. Beside those counts, a second search from 22 new starts, with another learned potential, offered DFT one further path. The path that is given came from it. The lowest product was also sought by a second search, from new starts.", "zero_point_terms": "They are harmonic, from the vibrations of 16 atoms at and around the reacting bonds, with all the others held."}, "known_errors": ["This sort of step hasn't been checked against measurements. Where 17 saddles from the same search were set against experiments, mostly for small molecules on silicon and metals, r²SCAN+rVV10's energy from the gas was off by 0.38 eV on average (70% of their mean size), and too low in 16. In a related check of 14 measured bonds of H, O, Cl and I atoms to metals, r²SCAN+rVV10 overbound by a mean 12% (28% in the four with a halogen), where RPBE erred by 5%.", "In a random 44 steps with a whole barrier, a harder search from another seed moved that by a mean 0.04 eV (3%), and lowered no highest saddle by over 0.05 eV, but in two it found only a barrier 0.3 or 0.5 eV (5 or 48%) higher. Of eight with a partial or stray path, it lowered one by 1.05 eV (75% of those barriers' mean). Of 11 with no barrier, it gave a saddle in one. ", "Energies are electronic ones, extrapolated to no smearing, with no zero-point, thermal or entropy terms and no spin–orbit coupling. They hold for this slab and coverage, and the slab's size wasn't varied for this case.", "A surface that earlier steps prepared may not be in its lowest form. "], "doubts": ["Some of these results are doubtful; see the notes after them."], "reacting_bonds": {"mechanism_searched": "A proton moves from OH to OH, which leaves as H₂O.", "site_and_mechanism": "directly", "bonds_to_form": ["O103–H112"], "bonds_to_break": ["O104–H112"], "bonds_free_to_break_or_stay": ["O103–Ru85", "O103–Ru87"]}, "outcome": "One saddle was found on the path. The step's largest rise is from the surface before the step to the products apart.", "values": [{"quantity": "barrier"}, {"quantity": "reverse barrier, with further reactions"}, {"quantity": "largest rise", "definition": "Each method's own largest rise from one state to a later one, between the reactants and the products, among the states that it calculated. In r²SCAN+rVV10 it's from the surface before the step to the products apart. In r²SCAN+rVV10 its surface after the step lies 1.14 eV above the lowest product found, so a better way to the gas may need up to that much less.", "eV": {"r²SCAN+rVV10": 3.18, "rev-vdW-DF2": 2.8, "RPBE": 2.0}, "agreement": "The slab's 2 methods with dispersion span 0.38 eV, or 12% of r²SCAN+rVV10's value.", "zero_point_term_to_add_eV": {"r²SCAN+rVV10": -0.17}}, {"quantity": "reaction energy", "definition": "The energy of the products apart less that of the surface before the step. It's negative where the step releases energy. The surface after was relaxed from this path's end, and may not be in its lowest form.", "eV": {"r²SCAN+rVV10": 3.18, "rev-vdW-DF2": 2.8, "RPBE": 2.0}, "zero_point_term_to_add_eV": {"r²SCAN+rVV10": -0.17}}, {"quantity": "reaction energy to the lowest product found", "definition": "The same equation's energy, to the lowest product of a separate search over sites and conformers, which a learned potential proposed and DFT relaxed. No path to that product was calculated. This case's series take this value. Its route or site: directly. In it Ru85 is bonded to O97, O91, O103, O73, O74 and F109; Ru86 is bonded to O98, O92, O106, O76, O74 and F109; O103 is bonded to Ru87 and Ru85. The lowest product also has Ru84–F111, Ru85–F109 and Ru86–F109 formed, and Ru80–F111 and Ru83–F109 parted, which its energy includes.", "eV": {"r²SCAN+rVV10": 2.04, "rev-vdW-DF2": 1.82, "RPBE": 1.17}}, {"quantity": "reaction energy before anything leaves, with further reactions"}, {"quantity": "desorption energy of what leaves, with further reactions"}], "notes": ["In rev-vdW-DF2 the atoms' moments differ much from r²SCAN+rVV10's in the surface before the step, the saddle, the path's end and the surface after the step.", "In RPBE the atoms' moments differ much from r²SCAN+rVV10's in the surface before the step, the saddle, the path's end and the surface after the step."], "states": {"about": "All of these are r²SCAN+rVV10's, unless a key names another method. An atom's number is its place in the cell, and a bonded neighbour is any atom within about 1.3 times the sum of the covalent radii, which at a saddle can be a mere contact. Energies count from the surface before the step, with any arriving gas far away. An imaginary wavenumber is from DFT's curvature along a direction that the optimiser's model gave, so its size is a lower limit. Stiff vibrations are the harmonic ones above 1300 cm⁻¹, of the atoms around the reacting bonds alone. Atoms' moments are Hirshfeld's. Where a molecule has no bound empty level, its LUMO is a state of its box. A d band's centre is taken from 10 eV below the Fermi level to 5 eV above. The dipole is the whole cell's, and is positive where its positive end is on top.", "in_order": [{"state": "the surface before the step", "is": "a minimum", "energy_eV": 0.0, "lengths_Å": {"O103–H112": 3.33, "O104–H112": 0.97, "O103–Ru85": 2.05, "O103–Ru87": 2.04}, "stiff_vibrations_per_cm": [3629, 3632], "bonded_neighbours_Å": {"Ru85": "O91 1.92, O97 1.92, O74 1.98, O73 1.98, O103 2.05, O104 2.05", "Ru87": "O99 1.92, O105 1.94, O93 1.94, O75 1.98, O73 2.03, O103 2.04", "O103": "H110 0.97, Ru87 2.04, Ru85 2.05", "O104": "H112 0.97, Ru86 2.04, Ru85 2.05", "H112": "O104 0.97"}, "bader_charges_e": {"Ru85": 1.89, "Ru87": 1.91, "O103": -1.09, "O104": -1.09, "H112": 0.62}, "moments_muB": {"cell": 8.1, "Ru85": 1.11, "Ru87": 1.14, "O103": 0.06, "O104": 0.06, "H112": 0.0}, "work_function_eV": 6.15, "d_band_centres_from_the_fermi_level_eV": {"Ru85": -1.25, "Ru87": -1.24}, "cell's_moment_by_method_muB": {"r²SCAN+rVV10": 8.1, "rev-vdW-DF2": 5.5, "RPBE": 6.5}, "dipole_e_Å": -0.23}, {"state": "the path's start", "is": "a minimum", "energy_eV": 0.0, "lengths_Å": {"O103–H112": 3.33, "O104–H112": 0.97, "O103–Ru85": 2.05, "O103–Ru87": 2.04}}, {"state": "the saddle", "is": "a saddle", "energy_eV": 2.24, "lengths_Å": {"O103–H112": 1.3, "O104–H112": 1.2, "O103–Ru85": 2.06, "O103–Ru87": 3.05}, "angles_deg": {"O104–H112–O103": 137, "Ru85–O103–H112": 72, "Ru87–O103–H112": 148}, "imaginary_wavenumber_per_cm": 1443, "stiff_vibrations_per_cm": [1705, 3499], "bonded_neighbours_Å": {"Ru85": "O91 1.92, O97 1.93, O104 1.94, O74 1.97, O73 2.03, O103 2.06", "Ru87": "O99 1.91, O93 1.94, O75 1.94, O105 1.96, O73 2.00", "O103": "H110 0.98, Ru85 2.06", "O104": "H112 1.20, Ru85 1.94, Ru86 2.05", "H112": "O104 1.20"}, "bader_charges_e": {"Ru85": 1.87, "Ru87": 1.78, "O103": -1.13, "O104": -1.0, "H112": 0.62}, "moments_muB": {"cell": 8.26, "Ru85": 1.16, "Ru87": 1.08, "O103": 0.02, "O104": 0.17, "H112": 0.01}, "work_function_eV": 6.34, "dipole_e_Å": -0.36}, {"state": "the path's end", "is": "a minimum", "energy_eV": 0.89, "lengths_Å": {"O103–H112": 0.97, "O104–H112": 3.33, "O103–Ru85": 2.16, "O103–Ru87": 2.16}, "stiff_vibrations_per_cm": [1404, 1693, 3770], "bonded_neighbours_Å": {"Ru85": "O97 1.92, O91 1.93, O104 1.94, O74 1.96, O73 2.03, O103 2.16", "Ru87": "O99 1.92, O105 1.94, O93 1.94, O75 1.95, O73 2.03, O103 2.16", "O103": "H112 0.97, Ru85 2.16, Ru87 2.16", "O104": "Ru86 1.87, Ru85 1.94", "H112": "O103 0.97"}, "bader_charges_e": {"Ru85": 1.86, "Ru87": 1.85, "O103": -1.16, "O104": -0.8, "H112": 0.61}, "moments_muB": {"cell": 9.1, "Ru85": 1.05, "Ru87": 1.06, "O103": 0.01, "O104": 0.4, "H112": 0.0}, "work_function_eV": 5.84, "dipole_e_Å": -0.03, "other_bonds_since_the_reactants": "F109–H110 formed, and O103–H110 parted"}, {"state": "the surface after the step", "is": "a minimum", "bonded_neighbours_Å": {"Ru85": "O97 1.91, O91 1.92, O104 1.95, O74 1.97, O73 2.01", "Ru87": "O99 1.91, O93 1.94, O105 1.95, O75 1.97, O73 2.02", "O104": "Ru86 1.86, Ru85 1.95"}, "bader_charges_e": {"Ru85": 1.72, "Ru87": 1.71, "O104": -0.79}, "moments_muB": {"cell": 9.5, "Ru85": 1.25, "Ru87": 1.27, "O104": 0.42}, "work_function_eV": 6.39, "cell's_moment_by_method_muB": {"r²SCAN+rVV10": 9.5, "rev-vdW-DF2": 6.1, "RPBE": 7.0}, "dipole_e_Å": -0.39}, {"state": "the leaving gas", "is": "a molecule of H₂O", "lengths_Å": {"O103–H112": 0.96}, "stiff_vibrations_per_cm": [1642, 3811, 3911], "bonded_neighbours_Å": {"O103": "H112 0.96, H110 0.96", "H112": "O103 0.96"}, "bader_charges_e": {"O103": -1.14, "H112": 0.57}, "homo_lumo_gap_eV": {"r²SCAN+rVV10": 7.22}}]}, "structures": {"about": "Positions in Å of the reacting groups and the atoms that hold them, with the vacuum along +z. The minima and saddles are r²SCAN+rVV10's. The slab is periodic in its plane, so two bonded atoms may be printed a cell apart.", "the path's start": "O73 -1.60 8.71 12.34; O74 0.99 6.98 12.34; O75 -4.20 10.48 12.34; Ru85 -0.31 7.84 13.57; Ru86 2.31 6.07 13.59; Ru87 -2.93 9.62 13.59; O91 -1.41 6.27 13.56; O93 -3.96 7.98 13.60; O97 0.79 9.41 13.56; O99 -1.83 11.19 13.53; O103 -1.59 8.77 14.88; O104 0.97 6.91 14.88; O105 -4.21 10.49 14.75; F109 0.04 11.14 15.44; H110 -1.15 9.41 15.47; H112 0.53 6.27 15.46", "the saddle": "O73 -1.62 8.69 12.35; O74 0.96 6.93 12.30; O75 -4.20 10.43 12.34; Ru85 -0.27 7.78 13.57; Ru86 2.26 6.07 13.64; Ru87 -2.94 9.60 13.56; O91 -1.43 6.25 13.59; O93 -3.96 7.95 13.63; O97 0.79 9.39 13.49; O99 -1.84 11.16 13.54; O103 -0.87 8.39 15.45; O104 0.92 7.01 14.89; O105 -4.23 10.47 14.75; F109 0.05 11.05 15.43; H110 -0.59 9.31 15.64; H112 0.17 7.63 15.60", "the path's end": "O73 -1.62 8.68 12.36; O74 0.98 6.91 12.34; O75 -4.22 10.42 12.34; Ru85 -0.27 7.79 13.57; Ru86 2.28 6.04 13.67; Ru87 -2.95 9.60 13.58; O91 -1.43 6.25 13.62; O93 -3.96 7.95 13.66; O97 0.78 9.39 13.49; O99 -1.85 11.17 13.49; O103 -1.48 8.88 14.98; O104 1.03 6.93 14.74; O105 -4.23 10.48 14.75; F109 -0.17 10.81 15.53; H110 -0.76 9.94 15.40; H112 -1.80 8.37 15.74"}, "notes_on_the_results": {"doubts": ["This slab's lowest state is magnetic in r²SCAN+rVV10, and more weakly so in RPBE, which wasn't checked against a measurement.", "By the path's end, F109–H110 formed, and O103–H110 parted too. The equation doesn't show that, and the energies include it."]}, "run_times": ["search for the lowest product with the learned potential PET-MAD and D3(BJ), 3 runs (110 to 112 atoms): 250 to 366 s each on 16 vCPUs (AMD EPYC, Intel Xeon).", "r²SCAN+rVV10 relaxation, with the learned potential PET-MAD choosing the steps, 11 runs (108 to 112 atoms): 612 to 1,550 s each on 32 vCPUs (AMD EPYC, Intel Xeon).", "r²SCAN+rVV10 single point, with a search for lower electronic states, 14 runs (108 to 112 atoms): 330 to 1,040 s each on 32 vCPUs (AMD EPYC, AMD EPYC 9755, Intel Xeon).", "r²SCAN+rVV10 relaxation of a molecule in the DFT code, with the learned potential PET-MAD choosing the steps, 2 runs (2 to 3 atoms): 11 to 36 s each on 8 vCPUs (AMD EPYC, Intel Xeon).", "r²SCAN+rVV10 single point of a molecule in the DFT code, with a search for lower electronic states, 2 runs (2 to 3 atoms): 17 to 27 s each on 8 vCPUs (AMD EPYC, Intel Xeon).", "relaxations with the learned potential PET-MAD and D3(BJ), 3 runs (109 to 112 atoms): 102 to 496 s each on 8 vCPUs (AMD EPYC, Intel Xeon).", "search for the step's paths with the learned potential PET-MAD and D3(BJ) (112 atoms): 780 s on 16 vCPUs (AMD EPYC).", "starts for a second search with the learned potential PET-MAD and D3(BJ) (112 atoms): 517 s on 8 vCPUs (AMD EPYC).", "searches for saddles and their ends with a learned potential, and not DFT (112 atoms): 24 s on one shared H100.", "single points on a second search's paths with the learned potential PET-MAD and D3(BJ) (112 atoms): 46 s on 4 vCPUs (AMD EPYC).", "r²SCAN+rVV10 search for saddles and their ends in the DFT code, with the learned potential PET-MAD choosing the steps (112 atoms): 7,846 s on 32 vCPUs (Intel Xeon).", "first guesses at the step's saddles with the learned potential PET-MAD and D3(BJ) (112 atoms): 425 s on 16 vCPUs (AMD EPYC).", "relaxations with a learned potential, and not DFT (109 atoms): 7 s on one shared H100.", "checks of the proposed structures with the learned potential PET-MAD and D3(BJ) (112 atoms): 59 s on 8 vCPUs (Intel Xeon).", "rev-vdW-DF2 single point, with a search for lower electronic states, 2 runs (109 to 112 atoms): 228 to 355 s each on 32 vCPUs (AMD EPYC).", "RPBE single point, with a search for lower electronic states, 2 runs (109 to 112 atoms): 393 to 442 s each on 32 vCPUs (AMD EPYC, Intel Xeon).", "rev-vdW-DF2 single point of a molecule in the DFT code, with a search for lower electronic states (3 atoms): 18 s on 8 vCPUs (AMD EPYC).", "RPBE single point of a molecule in the DFT code, with a search for lower electronic states (3 atoms): 11 s on 8 vCPUs (AMD EPYC).", "rev-vdW-DF2 single points on 3 structures in the DFT code, with a search for lower electronic states (112 atoms): 634 s on 32 vCPUs (AMD EPYC).", "RPBE single points on 3 structures in the DFT code, with a search for lower electronic states (112 atoms): 1,730 s on 32 vCPUs (Intel Xeon).", "r²SCAN+rVV10 force constants by finite differences in the DFT code, 4 runs (109 to 112 atoms): 6,199 to 8,736 s each on 32 vCPUs (AMD EPYC 9755, Intel Xeon 6975P-C).", "r²SCAN+rVV10 force constants by finite differences in the DFT code (3 atoms): 45 s on 8 vCPUs (AMD EPYC)."]}